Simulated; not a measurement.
{"formula": "ScN", "space_group": "Fm-3m", "property": "large polarons", "method": {"name": "r²SCAN, by Fröhlich's model and Feynman's solution of it, from the band masses, the Born charges and the vibrations at Γ", "program": "dft", "known_error": "In our tests on six simple semiconductors and halides, the electrons' coupling lay within 20% of the value that follows from measurements in five (listed by Devreese, arXiv:cond-mat/0004497) and was half of it in CuCl (whose measured phonon we took from memory), and holes, edges of d or f bands and compounds of Pb, Bi or Po weren't tested."}, "notes": ["Masses are in electron masses, at the polar phonons' energy from each band edge, and α is the Fröhlich coupling. The model leaves out short-range forces, which can trap a carrier whatever its α."], "caution": "Some of these results are doubtful; see the notes after them.", "values": {"electron_frohlich_coupling": 0.541, "electron_polaron_binding_meV": 44, "electron_polaron_mass_m_e": 0.28, "hole_frohlich_coupling": 0.654, "hole_polaron_binding_meV": 54, "hole_polaron_mass_m_e": 0.48, "mean_longitudinal_polar_phonon_meV": 81}, "structure": {"cell": {"a": 4.498}, "sites": [["Sc", "4a", 0, 0, 0], ["N", "4b", 0.5, 0.5, 0.5]], "relaxed_in": "r²SCAN", "starting_structure": "a measured one from the Crystallography Open Database"}, "ground_state": {"method": "r²SCAN", "program": "dft", "energy_above_hull_meV_per_atom": 0, "magnetic_order": "none"}, "notes_on_the_results": {"notes": ["ε∞ is 10.24 and ε₀ is 49.9, and 1/ε∞ − 1/ε₀, as a mean over directions, is 0.0777. The longitudinal polar modes that screen most lie at about 81 meV.", "Electrons, at X: the conductivity mass is 0.25, and α uses ⟨√m⟩² = 0.29. Summed over the polar modes, α is 0.54, and with a mean phonon of 81 meV the length √(ħ/2mω) is 12.7 Å. The polaron is bound by 44.2 meV, and its mass is 0.28. With the band's anisotropy, the coupling is taken to add to the polaron's mass as α = 0.66 would in a round band. By direction and band, the masses run from about 0.17 to 1.2 or more, so one mass stands for them only roughly.", "Holes, at Γ: the conductivity mass is 0.43, and α uses ⟨√m⟩² = 0.42, over 3 bands. Summed over the polar modes, α is 0.65, and with a mean phonon of 81 meV the length √(ħ/2mω) is 10.5 Å. The polaron is bound by 53.6 meV, and its mass is 0.48. By direction and band, the masses run from about 0.17 to 0.78 or more, so one mass stands for them only roughly.", "With so narrow a calculated gap, ε∞ and a light band's mass can be far off, and the polarons' values with them.", "The remaining notes are on the crystal's structure and ground state.", "In r²SCAN, a gap as narrow as this crystal's is often half the real one, or less."]}, "run_times": {"this_property": ["r²SCAN DFPT Γ-point phonons, permittivity and Born charges with their ground state (2 atoms, 10×10×10 k-mesh, 10×10×10 k-mesh for the field's response in a reduced basis): 31 s on 4 vCPUs (Intel Xeon).", "r²SCAN single point with band energies, 2 runs (2 atoms, 10×10×10 k-mesh): 1 s (bands at 56 k-points) and 1 s (bands at 49 k-points) on 4 vCPUs (AMD EPYC).", "Together these used 2.2 vCPU-minutes."]}}